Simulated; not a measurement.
{"formula": "CuNb2Te4", "space_group": "Pm", "property": "optical response and colour of a metal", "method": {"name": "r²SCAN", "program": "dft", "known_error": "In our tests on 21 metals, its reflectance near 633 nm missed the measured one by 4 percentage points in the median, but by 19 to 28 in copper, TiN and AuAl₂, and in an earlier test by 38 in VN."}, "notes": ["The spectrum is that of independent particles, without local fields or spin–orbit coupling. The free electrons' damping isn't calculated, but taken as 0.1 eV. The transitions between bands are smeared by 0.1 eV, and their lifetimes, which would smooth peaks and dips, are left out.", "A reflectance is a flat surface's at normal incidence, and the colour is that of its mirror reflection in daylight. They and ε are means over polarisations. The film is free-standing and has that mean ε, and the sunlight is AM1.5G. The sphere is far smaller than the wavelength, and a value for a range is a mean over photon energy. The dip is the lowest clear local minimum from 390 to 750 nm, and its place is only rough.", "The lowest plasmon is taken as the first energy at which ε₁ rises through zero with an ε₂ under 2, or under 5 if that zero is sharp. The strongest peak of energy loss can lie far higher. Over 8 eV ε₁ often grazes zero, so the plasmon can be many eV wide, and another zero could have counted. Its energy hasn't been tested against measurement."], "structure": {"cell": {"a": 6.758, "b": 3.698, "c": 7.337, "beta": 107.8}, "sites": [["Cu", "1a", 0, 0, 0], ["Nb", "1a", 0.2182, 0, 0.4219], ["Nb", "1b", 0.5843, 0.5, 0.4101], ["Te", "1a", 0.402, 0, 0.1285], ["Te", "1a", 0.8988, 0, 0.6325], ["Te", "1b", 0.4102, 0.5, 0.7008], ["Te", "1b", 0.9022, 0.5, 0.2061]], "relaxed_in": "r²SCAN", "starting_structure": "a calculated one from the Materials Project"}, "values": {"unscreened_plasma_energy_of_free_electrons_eV": 2.14, "least_unscreened_plasma_energy_over_polarisations_eV": 1.25, "polarisation_of_plasmon_and_onset": "in the direction in which the crystal conducts best", "lowest_plasmon_eV": 18.04, "interband_onset_eV": null, "reflectance_percent": {"450 nm": 40, "550 nm": 37, "633 nm": 35, "650 nm": 35}, "permittivity_at_633_nm": {"ε1": 10, "ε2": 8.0}, "dip_in_reflectance": {"wavelength_nm": 720, "reflectance_percent": 34}, "interband_ε2": {"0.5 eV": 26, "0.75 eV": 21, "1 eV": 19, "1.25 eV": 10, "1.5 eV": 7.6, "2 eV": 8.1, "3 eV": 12, "5 eV": 11}, "colour_CIELAB": {"L*": 67, "a*": -1, "b*": -4, "C*": 4}, "sunlight_absorbed_by_an_opaque_piece_percent": 59, "daylight_through_a_10_nm_film_percent": 38, "width_of_hyperbolic_range_eV": 0.0, "absorption_of_a_small_sphere_in_water_um2_per_um3": {"400 to 700 nm": 9.9, "700 to 1350 nm": 6.9}, "mean_interband_ε2_from_800_to_2500_nm": 17}, "ground_state": {"method": "r²SCAN", "program": "dft", "energy_above_hull_meV_per_atom": 33, "magnetic_order": "none"}, "notes_on_the_results": {"notes": ["The free electrons' plasma energy is 2.14 eV (3.0 along b, 1.8 at 7° from a and 1.3 nearly perpendicular to the ab plane). The plasmon is given for light polarised in the direction in which the crystal conducts best. That polarisation's ε₁ first rises through zero at 1.50 eV, but with an ε₂ of 8.5 that is too damped to count as a plasmon. The lowest zero that is sharp, or has little loss, is the plasmon at 18.04 eV.", "Up to 8 eV, the mean ε₂ of the transitions between bands has a local peak of 14 at 4.0 eV. For light polarised in the direction in which the crystal conducts best, the ε₂ of the transitions between bands is already over 1 at 0.3 eV, the lowest energy that is looked at, so no onset is given. A clear window, in which it stays under 1 just above the plasmon, is looked for only where the plasmon lies under 5 eV.", "At 633 nm, depending on the polarisation, the reflectance runs from 33 to 40%, a contrast of 7 points.", "Between 0.5 and 5 eV, a small sphere of it in water absorbs with its most prominent peak at 1.44 eV, where its cross-section for each volume is 9.2 μm² per μm³ and ε is −1.8 + 8.7i for the polarisation that absorbs most. By 5 eV that cross-section has risen further, to 47. The sphere's plasmon needs ε₁ near −3.5 and a small ε₂.", "From 4.25 eV to 5.48 eV, ε₁ is negative for one polarisation and positive for another, and that is the widest of several such stretches. But to count as hyperbolic it has to be larger in size than ε₂ in both, and no such range is 0.05 eV wide. Within that stretch it comes nearest at 5.05 eV, where ε is −1.3 + 9.3i along b and 1.8 + 12i at 37° from c."]}, "run_times": {"this_property": ["r²SCAN single point with independent-particle optics (7 atoms, 336 k-points, 168-point k-mesh for the optics, 114 bands, k·p interpolation between the k-points): 2.4 min on 4 vCPUs (AMD EPYC)."]}}